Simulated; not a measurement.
{"formula": "Zr2Sn", "space_group": "P4/nmm", "property": "electric field gradients and quadrupole couplings", "method": {"name": "r²SCAN", "program": "dft", "known_error": "These runs use the DFT code's usual PAW data, as the ground state did."}, "notes": ["The gradients are for atoms at rest. Vzz is the tensor's principal value of largest size. A coupling is the size of eQVzz/h, for the isotope's tabulated quadrupole moment Q (Stone, IAEA, INDC(NDS)-0833, 2021). A site's number counts its element's sites in the structure's order.", "Spin–orbit coupling is left out, which can move the gradients at and beside Sn. In our tests it moved some heavy elements' by next to nothing, and Bi's in Bi₂Se₃ by over half.", "The gradients are those of the magnetic state, whose order, uneven filling of the orbitals or slight distortion can give a site a gradient or an asymmetry that the structure's symmetry forbids. Where it makes a site's atoms differ, the largest is given. An NQR line leaves out the hyperfine field of that order, which would split it."], "caution": "Some of these results are doubtful; see the notes after them.", "values": {"sites": {"Zr1": {"Vzz_1e21_V_per_m2": -4.89, "asymmetry": 0.2, "Vzz_axis": "along c", "isotope": "91Zr", "quadrupole_coupling_size_MHz": 20.8, "highest_NQR_line_MHz": 6.2}, "Zr2": {"Vzz_1e21_V_per_m2": -6.31, "asymmetry": 0.04, "Vzz_axis": "along c (towards a neighbouring Sn)", "isotope": "91Zr", "quadrupole_coupling_size_MHz": 26.8, "highest_NQR_line_MHz": 8.05}, "Sn": {"Vzz_1e21_V_per_m2": -3.88, "asymmetry": 0.19}}}, "structure": {"origin_choice": 2, "cell": {"a": 4.138, "c": 8.074}, "sites": [["Zr", "2a", 0.75, 0.25, 0], ["Zr", "2c", 0.25, 0.25, 0.3573], ["Sn", "2c", 0.25, 0.25, 0.7233]], "relaxed_in": "r²SCAN", "starting_structure": "a calculated one from the Alexandria database"}, "ground_state": {"method": "r²SCAN", "program": "dft", "energy_above_hull_meV_per_atom": 43, "magnetic_order": "antiferromagnetic", "kind_of_order_is_decided_in_this_method": false}, "notes_on_the_results": {"notes": ["At Sn, a coarser mesh of k-points may change the gradient by up to a quarter, or by 0.04 × 10²¹ V/m² where it is small.", "The remaining notes are on the crystal's structure and ground state.", "Another structure of this formula, one built by analogy with a form of Ti₂Sn, in space group P6_3/mmc, lies 13 meV per atom below the crystal.", "The magnetic order is undecided, since the lowest states are too close to rank with confidence. Only some starts reach its moments, and DFT often gives such a metal moments that the real one lacks, so this one's may not be real.", "In its magnetic order, a distortion strains the crystal by up to 0.5% and shifts atoms by up to 0.01 Å, which is averaged out in the structure that is given."]}, "run_times": {"this_property": ["r²SCAN single point with electric field gradients (12 atoms, 672 k-points, spin-polarised): 93 s on 16 vCPUs (Intel Xeon).", "r²SCAN single point with electric field gradients on a coarser k-mesh as a check (12 atoms, 324 k-points, spin-polarised): 55 s on 16 vCPUs (Intel Xeon).", "Together these used 39 vCPU-minutes."]}}